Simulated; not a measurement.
{"formula": "LiCa2LaSe4", "space_group": "P2/m", "property": "band gap", "method": {"name": "HSE06, without phonons or spin–orbit coupling, but for the values that name the coupling", "program": "dft", "known_error": "In our tests on 150 semiconductors to which it gave 1 to 4 eV, HSE06 missed the measured gap by 0.3 eV on average, and was up to about 1 eV too narrow in ionic ones."}, "notes": ["In our tests on 16 gaps under 4 eV, HSE06 with the coupling was 0.2 eV narrower than measured on average, and it can be 1 eV narrower in an ionic crystal."], "structure": {"cell": {"a": 7.152, "b": 4.234, "c": 7.26, "beta": 108.87}, "sites": [["Li", "1a", 0, 0, 0], ["Ca", "1f", 0, 0.5, 0.5], ["Ca", "1g", 0.5, 0, 0.5], ["La", "1e", 0.5, 0.5, 0], ["Se", "2m", 0.243, 0, 0.7495], ["Se", "2n", 0.2492, 0.5, 0.252]], "relaxed_in": "r²SCAN+rVV10", "starting_structure": "a calculated one from the Alexandria database"}, "values": {"band_gap_eV": 2.11, "gap_type": "direct", "valence_top_at": "Γ", "conduction_bottom_at": "Γ", "least_direct_gap_eV": 2.11, "band_gap_with_spin_orbit_eV": 2.01}, "ground_state": {"method": "r²SCAN+rVV10", "program": "dft", "energy_above_hull_meV_per_atom": 42, "band_gap_eV": 1.72, "magnetic_order": "none"}, "notes_on_the_results": {"notes": ["The gap with spin–orbit coupling is HSE06's, less the 0.10 eV that the coupling takes from the gap in r²SCAN on this structure."]}, "run_times": {"this_property": ["HSE06 single point with band energies (8 atoms, 48 k-points, bands at 2 k-points): 26 s on 16 vCPUs (Intel Xeon).", "r²SCAN single point, 2 runs (8 atoms): 7 s (48 k-points) and 26 s (200 k-points) on 4 vCPUs (Intel Xeon).", "r²SCAN single point with band energies, 2 runs (8 atoms, 48 k-points): 15 s (bands at 5 k-points) and 30 s (bands at 114 k-points) on 4 vCPUs (Intel Xeon).", "r²SCAN+SOC single point with band energies (8 atoms, 48 k-points, with a search for the band edges over many further k-points): 25 s on 16 vCPUs (Intel Xeon).", "Together these used 19 vCPU-minutes.", "Of these, the runs added for a study of the band edges with spin–orbit coupling (methods run: r²SCAN, r²SCAN+SOC) used 12 vCPU-minutes.", "A calculation may also rest on runs that weren't added for it."]}}